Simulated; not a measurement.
{"formula": "Y2CuN", "space_group": "Cmcm", "property": "electric field gradients and quadrupole couplings", "method": {"name": "r²SCAN", "program": "dft", "known_error": "In our tests on 74 crystals, none a known magnet or with a U, 83 quadrupole couplings lay typically 10% from the measured ones, but small ones can be far off, and in four salts with nearly degenerate d orbitals Fe's Mössbauer splittings were mostly 1.6 to 3 times too large."}, "notes": ["The gradients are for atoms at rest. Vzz is the tensor's principal value of largest size. A coupling is the size of eQVzz/h, for the isotope's tabulated quadrupole moment Q (Stone, IAEA, INDC(NDS)-0833, 2021). A site's number counts its element's sites in the structure's order.", "The gradients are those of the magnetic state, whose order, uneven filling of the orbitals or slight distortion can give a site a gradient or an asymmetry that the structure's symmetry forbids. Where it makes a site's atoms differ, the largest is given. An NQR line leaves out the hyperfine field of that order, which would split it."], "caution": "Some of these results are doubtful; see the notes after them.", "values": {"sites": {"Y1": {"Vzz_1e21_V_per_m2": 3.12, "asymmetry": 0.21}, "Y2": {"Vzz_1e21_V_per_m2": -8.53, "asymmetry": 0.15}, "Cu": {"Vzz_1e21_V_per_m2": -6.98, "asymmetry": 0.87, "Vzz_axis": "along c", "isotope": "63Cu", "quadrupole_coupling_size_MHz": 37.1, "highest_NQR_line_MHz": 20.8}, "N": {"Vzz_1e21_V_per_m2": -1.05, "asymmetry": 0.2, "isotope": "14N", "quadrupole_coupling_size_MHz": 0.521, "highest_NQR_line_MHz": 0.418}}}, "structure": {"cell": {"a": 3.509, "b": 16.967, "c": 4.822}, "sites": [["Y", "4c", 0, 0.0911, 0.25], ["Y", "4c", 0, 0.2939, 0.25], ["Cu", "4c", 0, 0.4639, 0.25], ["N", "4c", 0, 0.698, 0.25]], "relaxed_in": "r²SCAN", "starting_structure": "a guess, made by putting other elements into a known structure and scaling its cell"}, "ground_state": {"method": "r²SCAN", "program": "dft", "energy_above_hull_meV_per_atom": 112, "magnetic_order": "ferromagnetic", "kind_of_order_is_decided_in_this_method": false}, "notes_on_the_results": {"notes": ["By Löwdin's projections, Cu's d orbitals hold 9.72 electrons, and dxy + dx²−y² − (dxz + dyz)/2 − dz² is 0.00, with z along the axis of Vzz. These counts move charge from anions to cations, so they compare only between sites with like neighbours, and to about 0.03 electron. A positive imbalance makes Vzz more positive, but uneven p orbitals, which aren't counted, often outweigh it.", "At Y1, Y2 and N, a coarser mesh of k-points may change the gradient by up to a quarter, or by 0.04 × 10²¹ V/m² where it is small.", "Where the asymmetry is near 1, Vzz's sign and axis say little.", "The remaining notes are on the crystal's structure and ground state.", "The magnetic order is undecided, since the lowest states are too close to rank with confidence. DFT often gives a metal weak moments that the real one lacks, so this one's may not be real."]}, "run_times": {"this_property": ["r²SCAN single point with electric field gradients, 2 runs (8 atoms, spin-polarised): 48 s (1,280 k-points) and 88 s (2,750 k-points) on 16 vCPUs (AMD EPYC).", "r²SCAN single point (8 atoms, 640 k-points, spin-polarised): 35 s on 16 vCPUs (AMD EPYC).", "Together these used 46 vCPU-minutes."]}}